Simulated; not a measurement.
{"step": "Ir(acac)3* → Ir(CH3C(O)CC(CH3)O)(acac)2* + H*", "covered_by": "acac*, 2 in the cell, or 1.2 a nm²", "abbreviations": {"acac": "acetylacetonate, C5H7O2"}, "face": "Ir(111)", "about": "Part of a network of reactions for the thermal atomic layer deposition of Ir on itself. The slab was cut from the crystal at rev-vdW-DF2's lattice (a = 3.859 Å), and is 11.1 Å thick, with its lowest 67% of atoms held. In rev-vdW-DF2's tests of this slab with Cl, CO and an adatom, a finer k-mesh than the energies' moved an energy of adsorption by up to 0.02 eV (1.0%), a wider cell (where the site was the same) by 0.05 eV (2.3%), and more held layers by 0.06 eV (2.9%), where the percentages are of those energies' mean size.", "method": "Plane-wave PAW DFT in our DFT code. rev-vdW-DF2 made the structures and vibrations, from starts that learned potentials proposed, and r²SCAN+rVV10, optB88-vdW and RPBE are single points on those structures. optB88-vdW is close kin to rev-vdW-DF2, so their agreement shows little. RPBE has no dispersion, so it binds large fragments too weakly, to the slab and to each other. A star marks what is adsorbed. Energies are electronic, with no zero-point energy unless they say so. PET-MAD ran with D3 dispersion. The slab is Ir150, with its lowest 100 atoms held, in a cell of 1.61 nm² by 32.5 Å, with a dipole correction. Its k-mesh is 2×2 shifted for structures and 3×3 shifted for energies, which are extrapolated from a Gaussian smearing of 0.2 eV. Each energy had a search for lower electronic states. rev-vdW-DF2's also tested for a magnet, and the other methods have spin only where it found one. In a bond or a structure the slab's atoms are marked (s) and the layer's (l), and z is from the slab's highest atom under the layer alone. Atoms count as bonded within 1.22 times the sum of their covalent radii plus 0.1 Å, and hollows of different stacking aren't told apart. Wavenumbers are with the slab held still, so by the reduced mass the stretch of a bond to one of its atoms is too low, by up to about half where that atom is much the lighter. The layer is held still too, so the stretch of a heavy atom's bond to one of its light atoms can be several times too low. The layer's copies are spectators, and whatever the equation names is added to them. Every structure has that same count, which stay whole on the slab but are arranged anew, and its energy is taken against the layer alone, as its own search arranged it, which needn't be the lowest way. What is added can squeeze the spectators into the rest of a small cell, which can cost more than on a wide face at this coverage. Only a metal atom that is added, bare or in a complex, may bond to spectators, and not if one of its ligands is their like. Any other bond to one counts as another species, and so as another step. Whether such a layer would form, or last at a process's temperature, isn't tested here. Each reactant and product is at its lowest found, in a cell of its own with the whole layer. But Ir(acac)3* was sought by landing the free molecule, so a lower form may lie behind a barrier. A path may pass through such a form, and the values still count from the given one.", "the_layer_alone_in_rev-vdW-DF2": {"copies_by_their_bonds": {"C to 1 Ir (×2); O to 1 Ir (×2)": 2}}, "search": "The learned potential PET-MAD began 18 scans and 40 guesses with the bonds half made, tried tops in 64 further arrangements of the spectators, and refined the lowest. DFT tried 2 of its lowest paths, and a lower one may exist. Moves between sites, of the spectators too, are taken to be faster than the step.", "known_errors": ["Against 15 barriers of small molecules on Ru, Rh, Ir and NiAl, derived from measurements (three are those of functionals that match molecular beams, one of them RPBE), the mean absolute error was 0.41 eV (46% of the mean size) in rev-vdW-DF2, 0.50 (55%) in r²SCAN+rVV10, 0.35 (39%) in optB88-vdW and 0.16 (18%) in RPBE. On average rev-vdW-DF2 put the 7 from the gas 0.56 eV (77%) too low, the 5 splittings on the surface 0.29 eV (31%) too low and the 3 recombinations 0.28 eV (22%) too high. In rev-vdW-DF2, 29 differences between them of over 0.2 eV (0.87 on average) were 58% off, and 86% had the right sign. So rev-vdW-DF2 missed our pass mark (0.2 eV and 25%, with differences under 50% off and 85% right in sign). RPBE met it. Trends between faces are barely tested. No measured case had a halogen, a precursor or a large ligand, or was on Mo or a silicide.", "In all 26 whole reactions that were checked against tabulated enthalpies (of metal halides, carbonyls and RuO₄), all four methods put the way from the gaseous precursor to the film too far uphill, by a mean 1.6 to 1.9 eV a molecule (47% to 57% of the mean size). Their spread doesn't show this error, and how it's shared among the steps is unknown.", "That check is of clean faces. Among spectators only two values were checked, water's binding among O on Ru and CO's barrier to burning among O on Rh (with 0.44 of a layer, against the measured 0.5), and the mean absolute error was 0.18 eV (20% of the mean size) in rev-vdW-DF2, 0.33 (37%) in r²SCAN+rVV10, 0.18 (21%) in optB88-vdW and 0.27 (30%) in RPBE. These are too few for a pass.", "A lower arrangement may exist. A fragment that is no step's reactant has seldom had such a start.", "Of 161 random states and tops on covered faces, a search twice as long from another seed found one lower by over 0.1 eV for 29 (18%), by 1.12 eV at most, and only a higher one for 25. It found one for 1 of the 2 that had none.", "In 14 random cases with no spin in the narrower cells, VASP's r²SCAN+rVV10 gave the saddles' heights over their two ends within 0.008 eV of this program's on average (1.0% of their mean size), and 0.04 eV at worst."], "outcome": "The top is a saddle that was converged on DFT's forces, with a negative curvature along its mode. DFT relaxations from its two sides gave the structures before and after it. Those could stop at 0.05 eV/Å, so either may be a shelf and no true minimum.", "top_above_the_reactants_eV": {"covered": {"rev-vdW-DF2": 0.3, "r²SCAN+rVV10": 0.3, "optB88-vdW": 0.35, "RPBE": 0.35, "range": "0.05 eV, 15% of their mean size (0.05 eV without RPBE)"}, "clean": {"rev-vdW-DF2": 0.5, "r²SCAN+rVV10": 0.5, "optB88-vdW": 0.57, "RPBE": 0.55}}, "top_above_the_free_molecule_eV": {"covered": {"rev-vdW-DF2": -1.38, "r²SCAN+rVV10": -2.24, "optB88-vdW": -1.47, "RPBE": 3.24, "range": "5.48 eV, 263% of their mean size (0.86 eV without RPBE)", "signs": "differ, but only by RPBE's"}, "clean": {"rev-vdW-DF2": -1.72, "r²SCAN+rVV10": -2.56, "optB88-vdW": -1.65, "RPBE": 2.08}}, "rise_of_the_top_from_the_clean_face_eV": {"rev-vdW-DF2": 0.34, "r²SCAN+rVV10": 0.32, "optB88-vdW": 0.18, "RPBE": 1.16, "range": "0.98 eV, 196% of their mean size (0.16 eV without RPBE)", "signs": "agree"}, "rates": {"about": "By transition-state theory, at kT/h over the highest in free energy of the top and the two sides, with no tunnelling, diffusion or count of equivalent paths. Where two fragments meet, a constant is per site, and is to be multiplied by both coverages. The adsorbate's atoms vibrate harmonically on a rigid slab, with imaginary modes and those under 50 cm⁻¹ raised to that, which understates the entropy of what is loosely bound. They leave out the layer's own vibrations and the entropy of its arrangements. The products apart have no energy here, so no rise to them is counted.", "°C": [200, 300, 400], "forward": {"rev-vdW-DF2_zero_point_change_to_the_top_eV": -0.15, "rev-vdW-DF2_prefactor_over_the_top_at_300_°C_per_s": "1.4e+13", "log10_rate_constant_per_s": {"rev-vdW-DF2": [11.4, 11.8, 12.1], "r²SCAN+rVV10": [11.5, 11.8, 12.1], "optB88-vdW": [10.9, 11.4, 11.7], "RPBE": [10.9, 11.3, 11.7], "range": [0.6, 0.5, 0.4], "range_without_RPBE": [0.6, 0.4, 0.4]}}, "from_the_gas": {"about": "Of an ideal gas that is trapped at every collision, and then either leaves or takes this step, on 15 sites a nm². It assumes a free way to where the path begins, which may be a ready hole in the layer, so the real chance may be orders of magnitude lower.", "collisions_per_site_and_s_at_10_Pa": [3600.0, 3300.0, 3100.0], "log10_chance_per_collision_if_the_way_in_is_free": {"rev-vdW-DF2": [0.0, 0.0, 0.0], "r²SCAN+rVV10": [0.0, 0.0, 0.0], "optB88-vdW": [0.0, 0.0, 0.0], "RPBE": [-42.7, -36.9, -32.8], "range": [42.7, 36.9, 32.8], "range_without_RPBE": [0.0, 0.0, 0.0]}}}, "in_rev-vdW-DF2": {"apart": {"Ir(acac)3*": "C to 1 Ir (×4); O to 1 Ir (×2)"}, "along_the_path": {"before": {"eV_against_the_top_on_the_structures_mesh": -0.32, "parting_C8–H9_Å": 1.12, "bonded": "C to 1 Ir (×4); O to 1 Ir (×2)"}, "top": {"eV_against_the_top_on_the_structures_mesh": 0.0, "parting_C8–H9_Å": 1.5, "bonded": "C to 2 Ir; H to 1 Ir; C to 1 Ir (×3); O to 1 Ir (×2)"}, "after": {"eV_against_the_top_on_the_structures_mesh": -0.51, "parting_C8–H9_Å": 2.55, "bonded": "C to 2 Ir; H to 1 Ir; C to 1 Ir (×3); O to 1 Ir (×2)"}}, "at_the_top": {"bonds_to_the_slab_Å": {"C8–Ir(s)": [2.08, 2.27], "H9–Ir(s)": [1.67], "C10–Ir(s)": [2.11], "O15–Ir(s)": [2.18], "C36–Ir(s)": [2.19], "C38–Ir(s)": [2.19], "O43–Ir(s)": [2.09]}, "own_bonds_Å": {"C2–C6": 1.5, "Ir1–O7": 2.03, "C6–O7": 1.28, "C6–C8": 1.46, "C8–C10": 1.52, "C10–C11": 1.52, "Ir1–O15": 2.06, "C10–O15": 1.46, "C16–C20": 1.51, "Ir1–O21": 2.01, "C20–O21": 1.29, "C20–C22": 1.4, "C22–C24": 1.4, "C24–C25": 1.51, "Ir1–O29": 2.02, "C24–O29": 1.28, "C30–C34": 1.5, "Ir1–O35": 2.0, "C34–O35": 1.27, "C34–C36": 1.45, "C36–C38": 1.5, "C38–C39": 1.52, "Ir1–O43": 2.11, "C38–O43": 1.46}, "bader_charge_e": -0.58, "bader_charges_e": {"Ir1": 1.55, "C2": -0.01, "C6": 0.77, "O7": -1.07, "C8": -0.21, "C10": 0.35, "C11": 0.03, "O15": -0.91, "C16": 0.02, "C20": 0.73, "O21": -1.04, "C22": -0.05, "C24": 0.73, "C25": 0.02, "O29": -1.06, "C30": 0.01, "C34": 0.77, "O35": -1.06, "C36": -0.1, "C38": 0.35, "C39": 0.03, "O43": -0.94}, "work_function_eV": {"the_layer_alone": 4.45, "with_it": 3.45}, "wavenumbers_cm-1": "807i 35 50 54 66 70 78 86 87 95 97 121 133 165 175 177 184 193 205 213 219 226 233 240 249 257 273 278 284 292 294 309 323 330 346 393 420 427 440 462 471 474 507 526 535 537 606 621 625 632 635 650 680 684 691 695 748 756 771 834 840 912 917 926 943 952 981 987 1002 1003 1005 1013 1014 1016 1017 1018 1050 1054 1108 1141 1183 1189 1235 1262 1333 1334 1336 1337 1348 1349 1354 1381 1390 1395 1402 1404 1407 1409 1411 1417 1421 1421 1426 1436 1455 1496 1517 1527 1912 2869 2910 2911 2926 2944 2949 2955 2973 2977 2998 3004 3006 3007 3020 3029 3029 3051 3053 3109 3150", "to_the_nearest_spectators_Å": ["H3–O(l) 2.30", "H13–O(l) 2.31"], "structure_Å": "Ir1 0.00 0.00 3.32; C2 -0.74 4.26 3.08; H3 -1.70 4.46 2.58; H4 -0.05 5.07 2.81; H5 -0.93 4.24 4.16; C6 -0.20 2.92 2.67; O7 -0.64 1.93 3.34; C8 0.83 2.75 1.64; H9 1.50 4.09 1.73; C10 1.98 1.78 1.87; C11 2.88 2.25 3.00; H12 2.30 2.41 3.92; H13 3.67 1.53 3.20; H14 3.36 3.20 2.70; O15 1.52 0.41 2.00; C16 2.22 0.93 6.85; H17 1.93 1.08 7.90; H18 2.96 0.12 6.80; H19 2.71 1.84 6.47; C20 1.04 0.58 5.98; O21 1.33 0.54 4.73; C22 -0.21 0.35 6.56; H23 -0.28 0.48 7.63; C24 -1.38 -0.06 5.90; C25 -2.66 -0.26 6.67; H26 -3.44 0.40 6.27; H27 -3.01 -1.29 6.54; H28 -2.53 -0.05 7.74; O29 -1.50 -0.31 4.64; C30 1.40 -4.05 3.25; H31 2.45 -3.74 3.33; H32 1.08 -4.45 4.24; H33 1.31 -4.85 2.50; C34 0.52 -2.88 2.92; O35 0.83 -1.81 3.53; C36 -0.62 -3.07 2.05; H37 -0.94 -4.13 2.13; C38 -1.82 -2.16 2.00; C39 -2.88 -2.43 3.05; H40 -2.45 -2.35 4.07; H41 -3.71 -1.71 2.96; H42 -3.30 -3.44 2.91; O43 -1.42 -0.76 1.97; Ir(s) 0.00 2.00 -0.12; Ir(s) 1.42 4.29 0.08; Ir(s) 2.79 1.93 -0.07; Ir(s) 1.43 -0.40 -0.03; Ir(s) 0.11 -2.84 0.00; Ir(s) -2.60 -2.71 0.04; Ir(s) -1.30 -0.38 -0.08; O(l) -3.92 4.10 2.08; O(l) 4.28 -0.37 2.04"}}, "notes": ["In RPBE the reactant lies above the free molecule at this structure, so barriers and rates from that state mean little there."], "doubts": ["The barrier to getting through the layer from the gas has no estimate here, and may be what limits this step."], "run_times": ["a search for a fragment's layers with the learned potential PET-MAD (276 atoms): 7,503 s on 16 vCPUs (AMD EPYC).", "anneals by molecular dynamics, and relaxations with a learned potential, and not DFT (178 atoms): 108 s on one shared H100.", "relaxations with a learned potential, and not DFT (178 atoms): 2 s on one shared H100.", "rev-vdW-DF2 relaxation of a slab in our DFT code, 4 runs (178 atoms): 432 to 754 s each on 16 vCPUs (AMD EPYC).", "a run of our DFT code that needed more memory (178 atoms): 257 s on 16 vCPUs (AMD EPYC).", "rev-vdW-DF2 single point on a slab in our DFT code, with a search for lower electronic states (178 atoms): 998 s on 32 vCPUs (AMD EPYC).", "a search for a fragment's poses with the learned potential PET-MAD (193 atoms): 1,381 s on 16 vCPUs (AMD EPYC).", "a search for a step's saddles with the learned potential PET-MAD, 2 runs (193 to 221 atoms): 2,074 to 3,013 s each on 16 vCPUs (AMD EPYC).", "a search for a fragment's poses among spectators with the learned potential PET-MAD (221 atoms): 1,370 s on 16 vCPUs (AMD EPYC).", "rev-vdW-DF2 search for a saddle and its ends in our DFT code, with the learned potential PET-MAD choosing the steps (221 atoms): 3,336 s on 16 vCPUs (AMD EPYC).", "r²SCAN+rVV10 single point on a slab in our DFT code, with a search for lower electronic states (178 atoms): 746 s on 16 vCPUs (AMD EPYC).", "optB88-vdW single point on a slab in our DFT code, with a search for lower electronic states (178 atoms): 269 s on 16 vCPUs (AMD EPYC).", "RPBE single point on a slab in our DFT code, with a search for lower electronic states (178 atoms): 206 s on 16 vCPUs (AMD EPYC).", "rev-vdW-DF2 single point on a slab in our DFT code, with a search for lower electronic states (178 atoms): 129 s on 16 vCPUs (AMD EPYC).", "a run of our DFT code that needed more memory (221 atoms): 810 s on 32 vCPUs (AMD EPYC).", "rev-vdW-DF2 single point on a slab in our DFT code, with a search for lower electronic states (221 atoms): 2,026 s on 60 vCPUs (Intel Xeon).", "r²SCAN+rVV10 single point on a slab in our DFT code, with a search for lower electronic states (221 atoms): 1,440 s on 32 vCPUs (Intel Xeon).", "optB88-vdW single point on a slab in our DFT code, with a search for lower electronic states (221 atoms): 470 s on 32 vCPUs (Intel Xeon).", "RPBE single point on a slab in our DFT code, with a search for lower electronic states (221 atoms): 418 s on 32 vCPUs (Intel Xeon).", "rev-vdW-DF2 force constants of an adsorbate by finite differences in our DFT code, 8 runs (221 atoms): 1,726 to 7,558 s each on 16 vCPUs (AMD EPYC, Intel Xeon)."]}